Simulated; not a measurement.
{"film": "amorphous In–Ga–Zn oxide (In:Ga:Zn = 3:1:1)", "defect": "one H in an oxygen vacancy", "method": "Plane-wave PAW DFT in VASP 6.6.1, with the potentials In_d, Ga_d_GW, Zn, O and H, at 450 eV, in a periodic amorphous cell of about 72 metal atoms, made self-consistent at the one k-point (¼, ¼, ¼). Each run begins with a rough one in PBEsol, which in a charged cell gives a BRMIX warning, as it starts from neutral atoms. Every run is a single point at a structure that r²SCAN relaxed in our DFT code, in a cell that a learned potential had quenched. A defect's structure is a minimum from a search about one site. It needn't be the lowest there, nor its charge the stable one. The cell has one defect for about 100 O, and a uniform background cancels any charge. Its O are matched to the perfect film's by the least movement, which also names any vacant site, and a distance from the defect is from the nearest of that site and its H. r²SCAN and LAK are meta-GGAs, and HSE06 is a screened hybrid. A shift is a core electron's binding energy, as XPS sees it, less its element's mean in the perfect cell. An initial-state shift has no hole, and is that of the depth of r²SCAN's 1s level, for the metals too. A shift with the hole comes from the cost in total energy of taking an electron from one atom's O 1s, In 3d, Ga 2p or Zn 2p shell and out of the cell, while the valence electrons relax, without spin, and the atoms and the other core electrons are held. That cost less the 1s level's depth is set against its mean over eight O, or two atoms of that metal, drawn at random from the perfect cell, and the difference is added to the initial-state shift. A defect's cell is aligned with the perfect one on the levels of the half of the atoms that lie furthest from the defect. The atoms described are any hydroxyl's O, the nearest metal to any H on metal and, where electrons are trapped, the nearby metal or pair of metals whose spheres gain most s electrons in r²SCAN. Beside an H, those must also match the metals that hold the electrons in our DFT code. If that leaves no O or no metal, the most changed one is added, which is that within 4 Å whose 1s level the defect moves most, up or down. In, Ga and Zn count as bonded to O within 2.65, 2.35 and 2.5 Å, and to H within 2.45, 2.2 and 2.25, and H to O within 1.3.", "film's_making": "The film is modelled by 8 cubic, periodic and stoichiometric cells of 168 atoms, with no surface and no hydrogen of their own. A learned potential cooled each from a melt, at 10 K/ps from 1,900 to 700 K, at no pressure. r²SCAN relaxed the cells to zero pressure, though a cube keeps a shear stress of about 1 GPa, and aged them: it put a vacancy (neutral, and +2) or a proton at each O, or a hydride beside each metal atom, relaxed, undid that and relaxed again, and kept any form that was over 0.04 eV lower with no O–O or metal–metal bond. A wider search can still find lower ones. A sputtered or ALD film isn't made so, and its structure may differ.", "known_errors": "An initial-state shift can have the wrong sign beside a defect: in our first 450 or so defects, r²SCAN's hole added 0.4 to 1.0 eV at a hydroxyl, and took 0.3 to 1.0 eV from a metal with trapped electrons, 0.2 ± 0.1 from a hydride's metal and 0.1 ± 0.2 from an O beside a vacancy. Beside a charged defect that was alone, with no free carriers, the shifts would be roughly 0.2 eV higher for each positive charge and lower for each negative one, which can be 100% of them, and that isn't added. The few drawn atoms leave the zero of the shifts with a hole unsure by about 0.04 eV, or 8% of a shift of 0.5 eV. In five defects' cells, a cutoff of 600 eV or four k-points moved r²SCAN's shifts by at most 0.01 eV, or 2% of their mean size. Between gases, such shifts were within about 5% of those of PySCF with all electrons, though each metal had only two or three gases. No larger cell was tried, and no second code has repeated a film.", "lab_check": "Against hydroxyls' measured O 1s shifts in eight crystalline hydroxides and oxyhydroxides, r²SCAN's were 14% (0.16 eV) off on average, mostly too small, which passes our bar of 25%. LAK's and HSE06's were 12% off. In amorphous InGaZnO₄, ZnGa₂O₄ and ZnAl₂O₄, seven separations of O 1s from a metal's line, less the same in that metal's own oxide, were 92% (0.23 eV) off in r²SCAN, which misses that bar, though the sources themselves scatter by 0.1 to 0.3 eV. The shifts of metal–metal bonds in GaSe and InSe had the right sign and were 33% too small, but are too few for a test. No shift at a vacancy or a hydride was checked.", "series": "XPS shifts: single H atoms in oxygen vacancies in amorphous In–Ga–Zn oxide (In:Ga:Zn = 3:1:1)", "cell": {"name": "cell 4, site 144", "atoms_with_no_defect": "In42 Ga14 Zn14 O98", "side_Å": 13.01, "film's_density_g/cm³": 6.27}, "charge": "+1", "hydrogen_is": "H on metal", "metals_about_the_vacant_site_in_the_perfect_film": "InZn3", "atoms_within_4_Å_of_the_defect_or_described_below,_by_their_numbers_in_this_cell,_xyz_in_Å": "the vacant site: 0.66 0.06 0.25; H 167: 0.00 0.00 0.00; Zn 57: 0.00 -0.84 -1.57; In 23: -0.66 0.12 1.78; Zn 56: 2.43 -0.15 1.57; O 125: 3.27 0.49 0.00; O 154: -0.72 -2.17 1.37; O 92: 1.08 0.33 2.90; O 117: 0.67 2.37 -1.20; Zn 65: 2.31 2.20 -0.15; O 103: -1.95 -0.67 -1.92; O 139: 1.61 -0.35 -2.63; O 80: -0.95 2.25 1.93; Zn 64: 3.19 -0.91 -1.52; Ga 47: -3.22 -0.23 -0.71; O 102: -0.11 -2.82 -1.85; O 126: 2.74 -2.00 2.03; Zn 68: 1.57 1.60 -2.72; O 97: 2.17 2.98 1.63; O 116: -3.47 1.46 0.10; In 9: 0.97 -3.06 2.45; O 150: -2.39 -0.48 2.97; In 21: -0.77 -3.90 -0.15", "atoms": [{"line": "O 1s of atom 92", "is": "the most changed O within 4 Å", "neighbours_(and_how_many_O_each_metal_has)": "Zn at 1.95 Å (4 O), In at 2.08 Å (4 O), In at 2.20 Å (6 O), Zn at 2.22 Å (5 O)", "from_the_defect_Å": 2.69, "in_the_perfect_film": "In at 2.08 Å (5 O), Zn at 2.10 Å (5 O), Zn at 2.11 Å (5 O), In at 2.13 Å (6 O)", "moved_from_there_Å": 0.13, "initial-state_shift_in_r²SCAN_eV": 0.23, "of_which_the_change_from_the_perfect_film_eV": 0.42, "shift_with_the_hole_eV": {"r²SCAN": 0.09, "LAK": 0.06, "HSE06": 0.09}}, {"line": "Zn 2p of atom 57", "is": "the nearest metal to an H on metal", "neighbours": "O at 1.99, 1.99 and 2.00 Å; H at 1.78 Å; nearest metal In at 3.10 Å", "from_the_defect_Å": 1.78, "in_the_perfect_film": "O at 1.96, 2.03, 2.03 and 2.04 Å; nearest metal Zn at 3.12 Å", "moved_from_there_Å": 0.23, "initial-state_shift_in_r²SCAN_eV": 0.93, "of_which_the_change_from_the_perfect_film_eV": 0.82, "shift_with_the_hole_eV": {"r²SCAN": 0.59, "LAK": 0.58, "HSE06": 0.63}}], "other_atoms_within_4_Å": {"columns": "the atom (and its neighbours), its distance from the defect in Å, its initial-state shift in r²SCAN, and the change in that from the perfect film, in eV", "rows": ["In 23 (4 O and 1 H, was 5 O) 1.91 0.86 0.42", "Zn 56 (4 O, was 5 O) 2.22 0.50 0.46", "O 125 (InZn3) 2.66 0.22 0.40", "O 154 (In4) 2.67 0.41 0.05", "O 117 (GaZn2) 2.73 -0.03 0.19", "Zn 65 (4 O) 2.74 0.23 0.09", "O 103 (InGaZn) 2.82 0.37 0.15", "O 139 (Zn4) 3.07 0.72 0.34", "O 80 (In4) 3.11 0.18 0.01", "Zn 64 (4 O) 3.24 0.10 0.13", "Ga 47 (4 O) 3.31 0.16 0.03", "O 102 (In3Zn) 3.37 0.04 0.07", "O 126 (In2GaZn) 3.42 0.39 0.00", "Zn 68 (4 O) 3.48 0.33 0.43", "O 97 (In2Zn2) 3.57 0.14 0.11", "O 116 (In2Ga2) 3.76 0.57 -0.07", "In 9 (5 O) 3.83 0.13 -0.04", "O 150 (In3Zn) 3.84 0.46 -0.04", "In 21 (6 O) 3.98 -0.25 -0.01"]}, "initial-state_shifts_in_r²SCAN_of_the_cell's_97_O": {"mean_change_from_the_perfect_film_of_the_12_within_4_Å_eV": 0.14, "greatest_eV": {"here": 0.78, "at_the_same_sites_in_the_perfect_film": 0.81}, "number_over_+0.8_eV": {"here": 0, "at_the_same_sites_in_the_perfect_film": 1}}, "rough_addition_to_the_shifts_beside_the_defect_if_it_were_alone,_with_no_background_or_free_carriers,_as_a_point_charge_in_the_film's_calculated_static_permittivity_eV": 0.18, "mean_seconds_for_one_hole_on_16_vCPUs,_with_the_last_two_starting_from_r²SCAN's_orbitals": {"the start in PBEsol": 284, "r²SCAN": 426, "LAK": 546, "HSE06": 3162}, "run_times": ["r²SCAN ground state, with core levels and field gradients, in VASP, 2 runs (168 atoms): 487 to 842 s each on 16 vCPUs (AMD EPYC).", "single points with a core hole in r²SCAN, then LAK, then HSE06, in VASP, 2 runs (168 atoms): 3,931 to 4,909 s each on 16 vCPUs (AMD EPYC).", "LAK ground state, with core levels and field gradients, in VASP (168 atoms): 934 s on 16 vCPUs (AMD EPYC).", "HSE06 ground state, with core levels and field gradients, in VASP (168 atoms): 3,817 s on 16 vCPUs (AMD EPYC)."]}